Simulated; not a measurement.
{"material": "amorphous SiO₂/largely crystalline HfO₂ with an oxide layer of 75% Mo and 25% Tc", "family": "dipole layers between amorphous silica and largely crystalline hafnia", "design": {"dopant": "Tc", "codopant": "Mo", "share": 75}, "added_cations_1e14_per_cm2": {"Mo": 5.44, "Tc": 1.81}, "method": "Learned potentials made this structure. NEP89 quenched the two films, and PET-MAD relaxed them, and then, with every mass set to 25 u, melted the middle of the stack at 5000 K, held it at 3200 K for 4.5 ps, cooled it to 1400 K in 9 ps and then to 100 K, and relaxed it. r²SCAN at 500 eV (PAW, Γ point, dipole correction) then relaxed it for up to 12 steps, towards 0.12 eV/Å. Atoms tagged 0 stayed where the potentials put them, and those tagged 2 moved as one body. The undoped stacks' and crystalline oxides' values were calculated beforehand in the DFT code, with the same PAW files. A threshold shift is the vacuum step of a blank, which is the same stack with a layer of HfO₂, less this stack's. In trials with Tc alone, no chain of bonds joined the silica to the hafnia in 8 of 11 cells. The shift of such a cell is that of two separate faces with the oxide between them, and not of a bonded gate stack.", "check_against_measurements": "This method missed its check: for six elements, differences between mean shifts were 0.32 V off, where 0.25 was allowed and predicting no change gives 0.44. That supports a large change's direction, and not its size. The other quantities are unchecked. No measured shift was compared for Mo. No measured shift was compared for Tc.", "limits": "There is no silicon channel, gate metal or fixed charge, and the layer was put at the interface by hand. The potentials have no explicit long-range electrostatics. PET-MAD's energies favour large dipoles more than r²SCAN's do, so it probably exaggerates differences between layers. The slab's free faces can set its gap. The melt's height is fixed by an assumed volume for each oxide, which the added thickness mostly repeats.", "note": "This is one small glass. Its step scatters from glass to glass by 0.6 to 1.2 V, depending on the layer, so only the mean of many is a prediction. A state's shares are as the DFT code divides it among the atoms, and another division would give other shares.", "zero_of_the_shifts": "The blank only adds HfO₂ to HfO₂, which should shift nothing, yet its vacuum step lies 0.26 ± 0.05 V from that of the stack with no layer, for an unknown cause. So the zero of these shifts is unsure by about that much, and those from the blank were mostly more negative than the measured ones.", "r2SCAN": {"vacuum_step_hafnia_less_silica_eV": -1.284, "slab_gap_eV": 1.104, "highest_filled_state_shares": {"O": 0.95, "Si": 0.0, "Hf": 0.04, "Mo": 0.0, "Tc": 0.0}, "lowest_empty_state_shares": {"O": 0.45, "Si": 0.01, "Hf": 0.0, "Mo": 0.16, "Tc": 0.38}, "threshold_shift_V": 0.194, "largest_force_left_eV_per_angstrom": 0.108, "dopants": {"Mo": {"effective_coordination_number": 3.96, "oxygen_bond_angstrom": 1.783, "share_of_its_oxygens_on_Si": 0.16, "share_of_its_oxygens_on_Hf": 0.32}, "Tc": {"effective_coordination_number": 3.94, "oxygen_bond_angstrom": 1.748, "share_of_its_oxygens_on_Si": 0.0, "share_of_its_oxygens_on_Hf": 0.3}}, "Si_O_Si_bridges": 46, "oxygens_on_one_Si": 4, "O_O_bonds": 0}, "structure_from_the_learned_potentials": {"cell_angstrom": [10.5, 10.5, 31.0], "elements": "O O O Si O O Si Si O O O O O O Si O O Si Si O O O Si O O Si Si Si Si O O O Si Si O O O O O O O O O Si O Si O O O O O O Si Si Si O Si O Si O Si O O Si O Si Si O O O O O O O Hf Hf O O O Hf O O O Hf O Hf Hf O O O O Hf O Hf O O Hf O Hf O Hf O O Hf O Hf O O O O O O Hf O O O O Hf Hf Hf O O O O O Hf O Hf O O O Hf Hf Hf O O Hf O Hf O O O O O Mo O Mo O Mo O O O O O O Tc O O Mo O O O O O O O O O Tc O O O O O Mo Mo O", "tags": "010101000100110001111001111100000010100001110011001100111000000011110011212111122111122221111111211112222122122221112211222111121211211221221121111111111111111111111111111111111", "positions_angstrom": [[1.491, 1.993, 8.703], [2.446, 3.967, 10.29], [9.067, 2.102, 5.197], [5.886, 9.616, 10.802], [9.126, 8.83, 7.354], [5.788, 5.444, 12.852], [10.117, 4.784, 8.078], [3.852, 3.66, 6.366], [1.049, 8.034, 7.421], [5.242, 8.37, 10.029], [8.272, 7.332, 5.354], [5.706, 0.946, 7.924], [7.647, 2.023, 9.697], [0.252, 10.184, 8.717], [5.2, 6.271, 6.98], [8.322, 10.027, 5.159], [3.523, 3.583, 7.926], [0.835, 0.835, 9.631], [2.193, 3.593, 11.85], [2.721, 2.051, 12.125], [9.234, 8.785, 12.053], [2.605, 4.09, 5.453], [10.39, 8.672, 8.357], [3.876, 1.892, 9.796], [9.387, 6.084, 11.639], [8.666, 1.932, 10.97], [8.116, 9.811, 12.658], [9.849, 4.569, 11.26], [1.323, 4.971, 5.828], [8.034, 4.657, 5.551], [4.728, 7.453, 5.974], [4.507, 6.543, 8.428], [7.152, 0.854, 8.675], [3.943, 8.838, 6.27], [2.796, 7.874, 10.215], [4.949, 4.838, 6.276], [10.149, 4.648, 9.66], [9.481, 3.463, 7.374], [6.614, 1.457, 5.478], [8.233, 0.871, 7.456], [0.058, 4.29, 5.088], [6.986, 10.117, 9.698], [5.468, 0.378, 21.472], [3.994, 7.926, 9.117], [1.112, 4.947, 7.456], [1.286, 8.006, 5.809], [10.168, 1.512, 10.508], [2.806, 0.303, 15.536], [4.82, 10.1, 5.844], [6.773, 6.34, 7.241], [8.711, 3.452, 11.55], [10.094, 7.837, 9.718], [9.26, 3.594, 5.757], [5.319, 1.043, 6.334], [2.797, 2.888, 9.129], [2.035, 0.179, 10.518], [3.364, 0.984, 11.031], [9.29, 6.03, 7.439], [9.034, 8.709, 5.73], [0.013, 8.662, 5.08], [8.076, 6.075, 6.358], [2.578, 8.879, 5.42], [1.52, 6.485, 5.331], [8.101, 0.973, 5.833], [6.691, 9.207, 12.135], [2.519, 7.947, 11.824], [10.012, 7.567, 11.332], [0.995, 7.471, 11.97], [3.565, 8.89, 7.849], [4.25, 2.17, 5.937], [4.678, 0.093, 11.319], [8.221, 0.834, 12.068], [6.921, 5.417, 25.213], [4.579, 4.146, 14.896], [4.208, 5.654, 25.313], [4.604, 8.956, 21.572], [4.052, 8.648, 17.189], [4.876, 3.456, 21.997], [2.906, 8.707, 20.566], [4.325, 1.751, 25.352], [8.232, 0.302, 25.355], [1.096, 4.755, 15.187], [5.317, 4.97, 19.763], [1.527, 10.383, 20.228], [0.575, 1.671, 19.932], [6.99, 7.344, 24.527], [1.426, 3.61, 23.744], [5.287, 7.367, 25.746], [0.006, 3.534, 25.332], [7.988, 5.311, 19.333], [0.145, 7.199, 22.14], [9.412, 1.642, 21.226], [9.188, 4.792, 16.661], [6.463, 6.889, 19.876], [8.274, 1.369, 22.978], [3.048, 2.811, 19.387], [9.583, 9.124, 25.148], [7.508, 4.24, 22.154], [3.958, 5.215, 21.532], [8.011, 1.982, 19.915], [9.437, 8.783, 21.547], [8.049, 8.102, 25.92], [8.336, 6.227, 23.382], [9.199, 5.154, 24.907], [5.716, 2.001, 23.92], [1.275, 3.746, 19.978], [2.739, 2.161, 24.271], [4.919, 5.441, 23.498], [9.75, 2.761, 15.166], [2.354, 5.067, 24.75], [3.003, 0.043, 25.512], [8.508, 9.058, 23.438], [6.41, 3.923, 23.765], [2.648, 0.156, 18.616], [3.371, 9.417, 23.216], [0.027, 5.796, 19.95], [10.282, 6.814, 25.393], [4.198, 8.981, 24.982], [1.569, 7.132, 20.661], [6.797, 0.442, 19.663], [4.656, 3.701, 25.827], [5.516, 0.062, 25.473], [8.044, 3.341, 24.811], [2.583, 5.524, 19.98], [5.119, 6.96, 21.384], [9.061, 5.391, 21.655], [2.66, 0.796, 21.687], [9.41, 1.846, 24.689], [10.012, 3.623, 21.112], [0.231, 0.396, 25.3], [2.271, 3.786, 21.857], [4.119, 1.984, 20.989], [6.852, 0.161, 23.847], [2.938, 1.389, 17.192], [0.361, 8.696, 19.969], [2.902, 7.394, 25.208], [1.712, 0.265, 23.779], [2.601, 6.581, 22.368], [1.318, 6.872, 24.001], [5.823, 8.815, 23.579], [0.335, 1.952, 23.214], [10.493, 5.054, 23.299], [0.86, 8.84, 24.116], [5.383, 1.997, 19.34], [5.076, 3.753, 18.335], [8.143, 7.225, 20.938], [4.332, 5.603, 13.63], [1.257, 8.439, 15.034], [1.8, 9.861, 14.301], [6.13, 6.875, 17.832], [2.674, 9.339, 12.687], [1.361, 2.477, 16.743], [3.817, 4.531, 17.506], [4.733, 2.162, 16.76], [5.968, 8.856, 19.955], [0.191, 3.728, 16.145], [7.258, 1.563, 15.848], [7.08, 3.694, 14.52], [5.301, 7.755, 16.512], [3.081, 4.476, 12.858], [0.455, 0.291, 13.871], [9.443, 7.229, 17.834], [6.414, 3.935, 17.249], [4.59, 6.737, 15.141], [8.347, 10.191, 20.723], [0.422, 4.267, 18.102], [3.567, 6.978, 12.612], [0.649, 4.023, 12.089], [5.822, 2.825, 15.2], [0.218, 10.344, 21.969], [5.328, 1.712, 14.049], [7.094, 10.27, 17.798], [9.464, 0.012, 16.571], [6.493, 8.828, 15.795], [9.434, 5.624, 18.335], [7.853, 10.423, 16.104], [8.144, 9.906, 14.264]]}, "structure_after_r2SCAN": {"cell_angstrom": [10.5, 10.5, 31.0], "elements": "O O O Si O O Si Si O O O O O O Si O O Si Si O O O Si O O Si Si Si Si O O O Si Si O O O O O O O O O Si O Si O O O O O O Si Si Si O Si O Si O Si O O Si O Si Si O O O O O O O Hf Hf O O O Hf O O O Hf O Hf Hf O O O O Hf O Hf O O Hf O Hf O Hf O O Hf O Hf O O O O O O Hf O O O O Hf Hf Hf O O O O O Hf O Hf O O O Hf Hf Hf O O Hf O Hf O O O O O Mo O Mo O Mo O O O O O O Tc O O Mo O O O O O O O O O Tc O O O O O Mo Mo O", "tags": "010101000100110001111001111100000010100001110011001100111000000011110011212111122111122221111111211112222122122221112211222111121211211221221121111111111111111111111111111111111", "positions_angstrom": [[1.491, 1.993, 8.703], [2.466, 3.954, 10.3], [9.067, 2.102, 5.197], [5.887, 9.615, 10.799], [9.126, 8.83, 7.354], [5.804, 5.243, 12.52], [10.117, 4.784, 8.078], [3.852, 3.66, 6.366], [1.049, 8.034, 7.421], [5.208, 8.378, 10.043], [8.272, 7.332, 5.354], [5.706, 0.946, 7.924], [7.645, 2.038, 9.671], [0.231, 10.183, 8.734], [5.2, 6.271, 6.98], [8.322, 10.027, 5.159], [3.523, 3.583, 7.926], [0.837, 0.835, 9.629], [2.178, 3.553, 11.847], [2.712, 2.015, 12.106], [9.263, 8.775, 11.994], [2.605, 4.09, 5.453], [10.39, 8.672, 8.357], [3.876, 1.875, 9.777], [9.372, 6.071, 11.628], [8.675, 1.95, 10.932], [8.155, 9.814, 12.573], [9.846, 4.562, 11.253], [1.323, 4.971, 5.828], [8.034, 4.657, 5.551], [4.728, 7.453, 5.974], [4.507, 6.543, 8.428], [7.152, 0.854, 8.675], [3.943, 8.838, 6.27], [2.758, 7.835, 10.157], [4.949, 4.838, 6.276], [10.163, 4.637, 9.658], [9.481, 3.463, 7.374], [6.614, 1.457, 5.478], [8.233, 0.871, 7.456], [0.058, 4.29, 5.088], [6.983, 10.11, 9.69], [5.393, 0.18, 21.212], [3.985, 7.92, 9.103], [1.112, 4.947, 7.456], [1.286, 8.006, 5.809], [10.184, 1.541, 10.495], [2.786, 0.29, 15.356], [4.82, 10.1, 5.844], [6.773, 6.34, 7.241], [8.702, 3.456, 11.533], [10.106, 7.806, 9.696], [9.26, 3.594, 5.757], [5.319, 1.043, 6.334], [2.799, 2.884, 9.125], [2.042, 0.163, 10.501], [3.371, 0.966, 11.01], [9.29, 6.03, 7.439], [9.034, 8.709, 5.73], [0.013, 8.662, 5.08], [8.076, 6.075, 6.358], [2.578, 8.879, 5.42], [1.52, 6.485, 5.331], [8.101, 0.973, 5.833], [6.712, 9.194, 12.119], [2.53, 7.854, 11.767], [10.022, 7.533, 11.303], [1.002, 7.399, 11.944], [3.565, 8.89, 7.849], [4.25, 2.17, 5.937], [4.695, 0.104, 11.322], [8.213, 0.823, 11.98], [6.887, 5.18, 24.954], [4.769, 4.056, 14.745], [4.175, 5.417, 25.054], [4.547, 8.742, 21.327], [4.552, 8.937, 16.612], [4.842, 3.225, 21.726], [2.86, 8.458, 20.311], [4.292, 1.515, 25.094], [8.199, 0.066, 25.096], [1.19, 4.687, 15.09], [5.274, 4.771, 19.528], [1.499, 10.13, 19.935], [0.532, 1.418, 19.667], [6.956, 7.108, 24.268], [1.393, 3.373, 23.485], [5.253, 7.13, 25.487], [-0.027, 3.298, 25.073], [7.914, 5.12, 19.019], [0.104, 6.972, 21.883], [9.394, 1.396, 20.988], [9.203, 4.582, 16.381], [6.421, 6.697, 19.659], [8.239, 1.141, 22.727], [2.966, 2.518, 19.102], [9.549, 8.888, 24.889], [7.467, 4.015, 21.886], [3.933, 4.991, 21.286], [7.99, 1.76, 19.667], [9.403, 8.553, 21.288], [8.015, 7.866, 25.661], [8.302, 5.99, 23.123], [9.165, 4.917, 24.648], [5.682, 1.764, 23.661], [1.222, 3.486, 19.74], [2.706, 1.924, 24.012], [4.885, 5.204, 23.239], [9.895, 2.693, 14.771], [2.321, 4.83, 24.491], [2.97, -0.193, 25.253], [8.474, 8.821, 23.179], [6.377, 3.686, 23.506], [2.668, -0.082, 18.344], [3.327, 9.176, 22.96], [-0.045, 5.579, 19.697], [10.248, 6.577, 25.134], [4.164, 8.744, 24.723], [1.52, 6.887, 20.402], [6.758, 0.25, 19.466], [4.622, 3.465, 25.568], [5.483, -0.175, 25.214], [8.01, 3.104, 24.552], [2.53, 5.27, 19.732], [5.068, 6.754, 21.145], [9.023, 5.158, 21.412], [2.611, 0.538, 21.422], [9.376, 1.609, 24.43], [9.98, 3.384, 20.86], [0.197, 0.16, 25.041], [2.27, 3.494, 21.581], [4.033, 1.766, 20.748], [6.819, -0.076, 23.588], [3.017, 1.307, 17.079], [0.315, 8.461, 19.698], [2.868, 7.158, 24.949], [1.678, 0.028, 23.52], [2.552, 6.328, 22.104], [1.285, 6.635, 23.742], [5.79, 8.579, 23.32], [0.299, 1.718, 22.949], [10.461, 4.812, 23.031], [0.827, 8.604, 23.857], [5.34, 1.824, 19.096], [5.125, 3.558, 18.107], [8.109, 6.994, 20.687], [4.446, 5.493, 13.441], [1.082, 8.514, 14.945], [1.757, 9.853, 14.165], [5.985, 6.719, 17.634], [2.734, 9.217, 12.642], [1.392, 2.314, 16.482], [3.794, 4.195, 17.267], [4.851, 1.971, 16.509], [5.933, 8.647, 19.719], [0.252, 3.572, 15.901], [7.42, 1.511, 15.8], [7.27, 3.583, 14.399], [5.633, 7.715, 16.201], [3.077, 4.387, 12.895], [0.488, 0.318, 13.594], [9.433, 7.007, 17.565], [6.454, 3.818, 17.03], [4.878, 6.698, 14.847], [8.277, 9.965, 20.517], [0.385, 4.044, 17.886], [3.611, 6.846, 12.458], [0.647, 4.015, 12.082], [5.985, 2.714, 15.036], [0.184, 10.109, 21.689], [5.548, 1.613, 13.857], [7.111, 10.097, 17.598], [9.609, -0.048, 16.538], [7.157, 8.434, 15.694], [9.396, 5.405, 18.074], [8.02, 10.347, 16.014], [8.251, 9.984, 14.163]]}, "run_times": ["melt and quench of 2 cells with the learned potential PET-MAD, 64 runs (177 atoms): 2,484 to 8,202 s each on 4 vCPUs (AMD EPYC, Intel Xeon).", "r²SCAN relaxation, 128 runs (177 atoms): 149 to 1,150 s each on 16 vCPUs (AMD EPYC, Intel Xeon).", "HSE06 single point, 4 runs (177 atoms): 838 to 1,922 s each on 16 vCPUs (AMD EPYC, Intel Xeon)."]}